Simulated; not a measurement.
{"formula": "FeCo3", "space_group": "P-1", "property": "magnetic moments under pressure", "method": {"name": "r²SCAN, from cells of slightly less and more volume with the shape and atoms relaxed, at 0 K", "program": "dft", "known_error": "In our tests of r²SCAN on three strongly magnetic metals, the net moment's fall with pressure was within 12% of the measured one in two of them, but three times too small in YFe₂, and in 29 crystals whose d ln m/d ln V was 1 or more, another meta-GGA found no magnetic order in half, and typically differed by a factor of two in the rest."}, "notes": ["The remaining notes are on the crystal's structure and ground state.", "r²SCAN puts the magnetic metals Cr, Fe and Co too low in energy beside many of their compounds, so one that has been made can seem unstable, most of all where that element is among its competing phases.", "r²SCAN can give a metal moments that are too large, or that the real one lacks, and can choose the wrong order."], "structure": {"cell": {"a": 4.669, "b": 4.673, "c": 4.674, "alpha": 117.03, "beta": 95.06, "gamma": 95.4}, "sites": [["Fe", "2i", 0.1276, 0.3115, 0.0639], ["Co", "2i", 0.1263, 0.8129, 0.5628], ["Co", "2i", 0.3743, 0.9406, 0.1884], ["Co", "2i", 0.3746, 0.4369, 0.6892]], "relaxed_in": "r²SCAN", "starting_structure": "a calculated one from the Alexandria database"}, "values": {"log_moment_slope_with_log_volume": 0.38, "hydrostatic_bulk_modulus_GPa": 204}, "ground_state": {"method": "r²SCAN", "program": "dft", "energy_above_hull_meV_per_atom": 22, "magnetic_order": "ferromagnetic"}, "notes_on_the_results": {"notes": ["With 2% less and more volume (steps of 0.02 in ln V), and the shape and atoms relaxed, in the same magnetic order, the pressure changes by +4.26 and −3.88 GPa, which is a bulk modulus of 204 GPa. Each 1% of volume changes a by 0.33%, b by 0.34% and c by 0.33%, and the angles too.", "The integral of the spin density's size, which is 2.41 μB per atom, changes by −0.77% when squeezed and by +0.75% when stretched, so d ln m/d ln V is 0.38. The net moment changes by −0.050 and +0.047 μB per formula unit."]}, "run_times": {"this_property": ["r²SCAN relaxation in a fixed cell, 9 runs (8 atoms, 1,080 k-points, spin-polarised): from 49 s (1 step) to 98 s (3 steps) on 16 vCPUs (AMD EPYC), summing to 9.7 min."]}}